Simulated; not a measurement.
{"formula": "Mg5Ga2Al", "space_group": "P6_3/mmc", "property": "relaxed structure and formation energy", "method": {"name": "r²SCAN", "program": "dft", "known_error": "On alloys and other crystals with few anions or none in our tests, it missed measured formation enthalpies by 0.05 eV per atom and volumes by 1.5% on average. Its competing phases and elements may have used any of our builds. Put on one zero, their energies agreed within 0.13 meV per atom in nine of ten, but about one magnetic run in fifty ended in another state."}, "notes": ["A learned potential took the relaxation's first steps, and DFT finished it. No distortion of lower symmetry was looked for, except any that an order of spins or orbitals brings, so the crystal may be unstable against one.", "The hull is built from a list of measured and predicted phases of these elements, in the same method. Most of those were relaxed by a learned potential and then loosely by DFT, which in a few left the potential's cell as it was.", "The states at the Fermi level are averaged over about 0.1 eV.", "A label such as Mg1 counts that element's sites, in the structure's order.", "The formation energy is relative to hcp Mg, α-Ga and fcc Al.", "Our list of phases has no other structure of this formula, so none was compared."], "structure": {"cell": {"a": 4.705, "c": 17.535}, "sites": [["Mg", "2c", "1/3", "2/3", 0.25], ["Mg", "4e", 0, 0, 0.1577], ["Mg", "4f", "1/3", "2/3", 0.0541], ["Ga", "4f", "1/3", "2/3", 0.6032], ["Al", "2d", "1/3", "2/3", 0.75]], "relaxed_in": "r²SCAN", "before_relaxation": {"source": "a calculated one from the Alexandria database", "space_group": "P6_3/mmc", "cell": {"a": 4.712, "c": 18.033}, "sites": [["Mg", "2c", "1/3", "2/3", 0.25], ["Mg", "4e", 0, 0, 0.1588], ["Mg", "4f", "1/3", "2/3", 0.0526], ["Ga", "4f", "1/3", "2/3", 0.6034], ["Al", "2d", "1/3", "2/3", 0.75]]}}, "values": {"formation_energy_eV_per_atom": -0.041, "energy_above_hull_meV_per_atom": 83, "cohesive_energy_eV_per_atom": 2.27, "band_gap_eV": 0.0, "states_at_fermi_level_per_eV_per_atom": 0.27, "unenhanced_sommerfeld_coefficient_mJ_per_K2_per_mol_of_atoms": 0.63, "density_g_per_cm3": 2.84, "volume_Å3_per_atom": 21.01, "magnetic_order": "none", "dimensions_of_bonding": 3, "is_polar": false, "nearest_neighbours_Å": {"Ga–Al": 2.57, "Mg–Al": 2.72, "Mg–Ga": 2.76}, "neighbours": {"Mg1": "3 Al at 2.72 Å and 8 Mg (6 at 3.16 and 2 at 3.43 Å)", "Mg2": "3 Ga at 2.88 Å, 7 Mg (3 at 3.16, 1 at 3.24 and 3 at 3.27 Å) and 3 Al at 3.16 Å", "Mg3": "4 Ga (1 at 2.76 and 3 at 2.85 Å) and 7 Mg (3 at 3.27, 3 at 3.31 and 1 at 3.43 Å)", "Ga": "1 Al at 2.57 Å and 7 Mg (1 at 2.76, 3 at 2.85 and 3 at 2.88 Å)", "Al": "2 Ga at 2.57 Å and 9 Mg (3 at 2.72 and 6 at 3.16 Å)"}, "lowest_mixture_of_other_formulas": [{"formula": "Mg5Ga2", "space_group": "Ibam", "share_of_atoms": 0.875, "formation_energy_eV_per_atom": -0.142, "structure_is_from": "the Materials Project"}, {"formula": "Al", "share_of_atoms": 0.125}], "energy_above_that_mixture_meV_per_atom": 83}, "notes_on_the_results": {"notes": ["No moments survive from a start with parallel spins.", "Its electrons could fill whole bands, but these overlap the next by at least 1.84 eV."]}, "run_times": {"relaxation_and_ground_state": ["The learned potential PET-MAD, first guess at the structure, which DFT may not use (16 atoms): 11 s on 4 vCPUs (Intel Xeon).", "r²SCAN single point, 4 runs (16 atoms): from 8 s (128 k-points, light settings) to 19 s (50 k-points, spin-polarised) on 4 vCPUs (AMD EPYC), summing to 57 s.", "r²SCAN relaxation, 2 runs (16 atoms): 9 s (192 k-points, 5 steps) and 11 s (363 k-points, 4 steps) on 16 vCPUs (AMD EPYC).", "r²SCAN single point with band energies (16 atoms, 243 k-points, bands at 78 k-points): 11 s on 16 vCPUs (AMD EPYC).", "Together these used 13 vCPU-minutes."]}}